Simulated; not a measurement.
{"formula": "NaSrYH6", "space_group": "P3", "property": "refractive index and optical absorption", "method": {"name": "r²SCAN by independent particles, moved to HSE06's gap, without excitons, local fields, phonons or spin–orbit coupling", "program": "dft", "known_error": "In our tests on 54 crystals with direct gaps over 1.2 eV, it missed the refractive index measured below the gap by 3% on average, while Abbe numbers were about a quarter too high, and absorption near the edge was often only half the measured."}, "notes": ["Coordinates of k are in the reciprocal axes of the conventional cell.", "The remaining notes are on the crystal's structure and ground state.", "The gap in r²SCAN is typically 20 to 30% too narrow, by our tests."], "structure": {"cell": {"a": 6.008, "c": 3.6}, "sites": [["Na", "1a", 0, 0, 0], ["Sr", "1b", "1/3", "2/3", 0.1901], ["Y", "1c", "2/3", "1/3", 0.6775], ["H", "3d", 0.0528, 0.6781, 0.6863], ["H", "3d", 0.4196, 0.1148, 0.176]], "relaxed_in": "r²SCAN", "starting_structure": "a calculated one, made by putting other elements into a structure from the Materials Project or the Crystallography Open Database and relaxing it with the learned potential PET-OMat"}, "values": {"refractive_index_at_long_wavelengths": 1.93, "electronic_permittivity": 3.73, "refractive_index_at_589_nm": 2.0, "refractive_index_at_589_nm_by_polarisation": {"across c": 1.99, "along c": 2.01}, "birefringence_at_long_wavelengths": 0.02, "birefringence_at_589_nm": 0.018, "abbe_number": 20, "onset_of_direct_absorption_at_1_per_μm_eV": 4.73, "onset_above_band_gap_eV": 0.67, "onset_of_direct_absorption_at_10_per_μm_eV": 4.79, "direct_absorption_at_589_nm_per_μm": 0, "efficiency_of_an_ideal_solar_cell_0.5_μm_thick_by_direct_absorption_percent": 0.0}, "ground_state": {"method": "r²SCAN", "program": "dft", "energy_above_hull_meV_per_atom": 0, "magnetic_order": "none"}, "notes_on_the_results": {"notes": ["Every transition is moved up by 0.60 eV, which makes the least direct gap 4.73 eV, as in HSE06. The band gap in HSE06 is 4.06 eV, and without phonons nothing is absorbed between the two.", "The transition across r²SCAN's least direct gap, at a point near k = (0.25, 0.36, 0.25), is allowed: its Kane energy 2|p|²/m is 1.01 eV, as a mean over polarisations (0.55 across c and 1.9 along c). Another strong transition lies only 0.08 eV higher, and isn't counted.", "Up to 12 eV, the mean ε₂, smoothed by 0.1 eV, has peaks of 5.4 at 5.1 eV, 4.0 at 8.0 eV and 4.0 at 8.7 eV.", "The onsets share the error of HSE06's gap. In our tests on crystals other than halides to which it gave 4 to 6 eV, HSE06 missed 14 measured band gaps by 0.4 eV on average, nearly always too narrow, and 28 edges of absorption by as much, either way."]}, "run_times": {"this_property": ["HSE06 single point with band energies (9 atoms, 45 k-points, bands at 6 k-points): 12 s on 16 vCPUs (Intel Xeon).", "r²SCAN single point with independent-particle optics (9 atoms, 162 k-points, 54 bands, k·p interpolation between the k-points): 28 s on 4 vCPUs (Intel Xeon).", "r²SCAN single point with independent-particle optics (9 atoms, 162 k-points, 1 k-point for the optics, 26 empty bands): 9 s on 4 vCPUs (Intel Xeon).", "Together these used 5.7 vCPU-minutes."]}}